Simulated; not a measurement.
{"formula": "Pd5Sb2", "space_group": "C2/m", "property": "Mössbauer parameters", "of": {"nucleus": "121Sb"}, "method": {"name": "r²SCAN", "program": "dft", "known_error": "In our tests its isomer shifts missed 16 measured ones by 0.5 mm/s on average, and its quadrupole couplings missed 83 measured ones of various elements, three of them Sb's, by 10% in the median."}, "notes": ["The parameters are for atoms at rest. Velocities are for the γ ray of 37.13 keV. The coupling is eQVzz, for the ground level's tabulated quadrupole moment Q of −543 mb (Stone, IAEA, INDC(NDS)-0833, 2021). A site's number counts its element's sites in the structure's order.", "The isomer shift is against InSb, from the density at the nucleus by a straight line that is fitted to the measured shifts of 16 sites. In our tests that line put InSb itself at +0.47 mm/s, and not at zero. How well it ranks similar crystals hasn't been tested.", "Spin–orbit coupling is left out, which can move the gradients at and beside Sb. In our tests it moved some heavy elements' by next to nothing, and Bi's in Bi₂Se₃ by over half.", "Where the asymmetry is near 1, the signs and Vzz's axis say little."], "caution": "The crystal's structure or ground state is in some doubt; see the notes after the results.", "values": {"sites": {"Sb1": {"isomer_shift_mm_per_s": 1.41, "quadrupole_coupling_mm_per_s": 3.96, "Vzz_1e21_V_per_m2": -9.02, "asymmetry": 0.35, "Vzz_axis": "towards a neighbouring Pd"}, "Sb2": {"isomer_shift_mm_per_s": 1.57, "quadrupole_coupling_mm_per_s": 3.15, "Vzz_1e21_V_per_m2": -7.19, "asymmetry": 0.97, "Vzz_axis": "towards a neighbouring Pd"}}, "mean_isomer_shift_mm_per_s": 1.49}, "structure": {"cell": {"a": 14.274, "b": 5.676, "c": 6.634, "beta": 117.76}, "sites": [["Pd", "4g", 0, 0.2492, 0], ["Pd", "4i", 0.0898, 0, 0.4253], ["Pd", "4i", 0.3989, 0, 0.2205], ["Pd", "8j", 0.2296, 0.2491, 0.2431], ["Sb", "4i", 0.1248, 0, 0.8569], ["Sb", "4i", 0.3847, 0, 0.6086]], "relaxed_in": "r²SCAN", "starting_structure": "a calculated one from the Open Quantum Materials Database"}, "ground_state": {"method": "r²SCAN", "program": "dft", "energy_above_hull_meV_per_atom": 16, "magnetic_order": "none"}, "notes_on_the_results": {"notes": ["By Löwdin's projections, Sb1's valence shell holds 1.57 s and 3.32 p electrons, of which the p orbital along the axis of Vzz holds 1.15 electrons, and the two across it 1.09 each on average; Sb2's valence shell holds 1.56 s and 3.32 p electrons, of which the p orbital along the axis of Vzz holds 1.14 electrons, and the two across it 1.09 each on average. These counts move charge from anions to cations, so they compare only between sites with like neighbours, and to about 0.03 electron. In our tests an imbalance of under 0.2 electron followed the gradient poorly. In a few test crystals an s electron was worth about −19 mm/s of shift, and a p electron +1.", "The remaining notes are on the crystal's structure and ground state.", "Another structure of this formula, a measured one (COD 9012382) in space group P6_3cm, lies 15 meV per atom below the crystal."]}, "run_times": {"this_property": ["r²SCAN single point with electric field gradients, 2 runs (14 atoms): 25 s (384 k-points) and 59 s (864 k-points) on 16 vCPUs (Intel Xeon).", "r²SCAN single point (14 atoms, 384 k-points): 24 s on 16 vCPUs (Intel Xeon).", "Together these used 29 vCPU-minutes."]}}